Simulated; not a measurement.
{"step": "Mo(CH2CHCH2)Cp(CO)* → Mo(CH2CHCH2)(Cp)* + CO*", "abbreviations": {"Cp": "cyclopentadienyl, C5H5"}, "face": "Mo(321)", "about": "Part of a network of reactions for the thermal atomic layer deposition of Mo on itself. The slab was cut from the crystal at rev-vdW-DF2's lattice (a = 3.149 Å), and is 8.2 Å thick, with its lowest 45% of atoms held. It has narrow (110) terraces, between close-packed steps. In rev-vdW-DF2's tests of this slab with Cl, CO and an adatom, a finer k-mesh than the energies' moved an energy of adsorption by up to 0.02 eV (0.9%), a wider cell (where the site was the same) by 0.010 eV (0.5%), and more held layers by 0.007 eV (0.4%), where the percentages are of those energies' mean size.", "method": "Plane-wave PAW DFT in our DFT code. rev-vdW-DF2 made the structures and vibrations, from starts that learned potentials proposed, and r²SCAN+rVV10, optB88-vdW and RPBE are single points on those structures. optB88-vdW is close kin to rev-vdW-DF2, so their agreement shows little, and RPBE has no dispersion, so it binds large fragments too weakly. A star marks what is adsorbed. Each fragment is alone in its cell on a clean face, where a film that grows is crowded and rough. Energies are electronic, with no zero-point energy unless they say so. The slab is Mo99, with its lowest 45 atoms held, in a cell of 1.67 nm² by 25 Å, with a dipole correction. Its k-mesh is 2×2 shifted for structures and 2×2 shifted for energies, which are extrapolated from a Gaussian smearing of 0.2 eV. Each energy had a search for lower electronic states. rev-vdW-DF2's also tested for a magnet, and the other methods have spin only where it found one. Wavenumbers are with the slab held still, so by the reduced mass the stretch of a bond to one of its atoms is too low, by up to about half where that atom is much the lighter. Reactants and products are each at their lowest found, and apart, from runs that aren't among those timed here. Atoms count as bonded within 1.22 times the sum of their covalent radii plus 0.1 Å, and hollows of different stacking aren't told apart.", "search": "The learned potential PET-MAD began 18 scans and 40 guesses with the bonds half made, and refined the lowest, which it also tried at 24 other places. Another learned potential climbed from 32 copies of the lowest tops. DFT tried 2 of the lowest paths, and a lower one may exist. Moves between sites and conformers are taken to be faster than the step. One calculator jumped between all these structures, which is the likely cause of any warning on its trajectory's energy.", "known_errors": ["Against 15 barriers of small molecules on Ru, Rh, Ir and NiAl, derived from measurements (three are those of functionals that match molecular beams, one of them RPBE), the mean absolute error was 0.41 eV (46% of the mean size) in rev-vdW-DF2, 0.50 (55%) in r²SCAN+rVV10, 0.35 (39%) in optB88-vdW and 0.16 (18%) in RPBE. On average rev-vdW-DF2 put the 7 from the gas 0.56 eV (77%) too low, the 5 splittings on the surface 0.29 eV (31%) too low and the 3 recombinations 0.28 eV (22%) too high. In rev-vdW-DF2, 29 differences between them of over 0.2 eV (0.87 on average) were 58% off, and 86% had the right sign. So rev-vdW-DF2 missed our pass mark (0.2 eV and 25%, with differences under 50% off and 85% right in sign). RPBE met it. Trends between faces are barely tested. No measured case had a halogen, a precursor or a large ligand, or was on Mo or a silicide.", "In all 26 whole reactions that were checked against tabulated enthalpies (of metal halides, carbonyls and RuO₄), all four methods put the way from the gaseous precursor to the film too far uphill, by a mean 1.6 to 1.9 eV a molecule (47% to 57% of the mean size). Their spread doesn't show this error, and how it's shared among the steps is unknown.", "A random 162 steps were searched again on PET-MAD alone, about three times as hard and from another seed. In rev-vdW-DF2 its top was over 0.1 eV lower (about 14% of a typical barrier) in 24, and that much higher in 11. Only 10 of the lower ones were converged saddles that lead to the products, and those were at most 0.5 eV lower.", "As a test of the program alone, VASP made r²SCAN+rVV10 single points on the same structures for 1099 steps of smaller fragments without spin. Its barriers differed from our DFT code's by a mean 0.004 eV (0.6% of their mean size), and by at most 0.03."], "outcome": "The top is a saddle that was converged on DFT's forces, with a negative curvature along its mode. DFT relaxations from its two sides gave the structures before and after it. Those could stop at 0.05 eV/Å, so either may be a shelf and no true minimum.", "top_above_the_reactants_eV": {"rev-vdW-DF2": 0.72, "r²SCAN+rVV10": 0.86, "optB88-vdW": 0.65, "RPBE": 0.67, "range": "0.21 eV, 29% of their mean size (0.21 eV without RPBE)"}, "reaction_energy_eV": {"rev-vdW-DF2": -0.16, "r²SCAN+rVV10": -0.04, "optB88-vdW": -0.11, "RPBE": 0.03, "range": "0.19 eV, of values near zero (0.12 eV without RPBE)", "signs": "too near zero to tell"}, "rates": {"about": "By transition-state theory, at kT/h over the highest in free energy of the top and the two sides, with no tunnelling, diffusion or count of equivalent paths. Where two fragments meet, a constant is per site, and is to be multiplied by both coverages. The adsorbate's atoms vibrate harmonically on a rigid slab, with imaginary modes and those under 50 cm⁻¹ raised to that, which understates the entropy of what is loosely bound.", "°C": [200, 300, 400], "forward": {"rev-vdW-DF2_zero_point_change_to_the_top_eV": -0.02, "rev-vdW-DF2_prefactor_over_the_top_at_300_°C_per_s": "1.4e+13", "log10_rate_constant_per_s": {"rev-vdW-DF2": [5.7, 7.0, 8.0], "r²SCAN+rVV10": [4.2, 5.8, 6.9], "optB88-vdW": [6.4, 7.6, 8.5], "RPBE": [6.2, 7.4, 8.3], "range": [2.2, 1.8, 1.6], "range_without_RPBE": [2.2, 1.8, 1.6]}}, "backward": {"rev-vdW-DF2_zero_point_change_to_the_top_eV": 0.0, "rev-vdW-DF2_prefactor_over_the_top_at_300_°C_per_s": "2.2e+13", "log10_rate_constant_per_s": {"rev-vdW-DF2": [3.9, 5.6, 6.8], "r²SCAN+rVV10": [3.7, 5.5, 6.7], "optB88-vdW": [5.2, 6.6, 7.7], "RPBE": [6.4, 7.7, 8.6], "range": [2.7, 2.2, 1.9], "range_without_RPBE": [1.5, 1.1, 1.0]}}}, "in_rev-vdW-DF2": {"apart": {"Mo(CH2CHCH2)Cp(CO)*": "Mo to 6 Mo; C to 1 Mo (×5); C to 2 Mo (×2); C to 3 Mo; C to 4 Mo; O to 3 Mo", "Mo(CH2CHCH2)(Cp)*": "Mo to 6 Mo; C to 1 Mo (×3); C to 2 Mo; H to 1 Mo (×3); C to 3 Mo (×2)", "CO*": "C to 4 Mo; O to 1 Mo"}, "along_the_path": {"before": {"eV_against_the_top_on_the_structures_mesh": -0.72, "parting_Mo1–C20_Å": 2.08, "bonded": "Mo to 6 Mo; C to 1 Mo (×5); C to 2 Mo (×2); C to 3 Mo; C to 4 Mo; O to 3 Mo"}, "top": {"eV_against_the_top_on_the_structures_mesh": 0.0, "parting_Mo1–C20_Å": 3.17, "bonded": "Mo to 6 Mo; C to 1 Mo (×5); C to 2 Mo (×2); C to 3 Mo (×2); O to 2 Mo"}, "after": {"eV_against_the_top_on_the_structures_mesh": -0.06, "parting_Mo1–C20_Å": 3.35, "bonded": "Mo to 6 Mo; C to 1 Mo (×5); C to 2 Mo (×2); C to 3 Mo (×2); O to 3 Mo"}}, "at_the_top": {"bonds_to_the_slab_Å": {"Mo1–Mo(s)": [2.47, 2.49, 2.65, 2.86, 2.94, 3.09], "C2–Mo(s)": [2.17], "C5–Mo(s)": [2.34, 2.38], "C7–Mo(s)": [2.31], "C10–Mo(s)": [2.53, 2.57], "C12–Mo(s)": [2.3], "C14–Mo(s)": [2.26], "C16–Mo(s)": [2.57, 2.61, 2.61], "C18–Mo(s)": [2.17], "C20–Mo(s)": [2.11, 2.15, 2.3], "O21–Mo(s)": [2.22, 2.38]}, "own_bonds_Å": {"C2–C5": 1.48, "Mo1–C7": 2.42, "C5–C7": 1.51, "C10–C12": 1.44, "Mo1–C14": 2.48, "C12–C14": 1.48, "Mo1–H15": 2.16, "C14–C16": 1.5, "C10–C18": 1.46, "C16–C18": 1.47, "C20–O21": 1.36}, "bader_charge_e": -2.8, "bader_charges_e": {"Mo1": 0.37, "C2": -0.29, "C5": -0.28, "C7": -0.36, "C10": -0.2, "C12": -0.19, "C14": -0.28, "C16": -0.27, "C18": -0.21, "C20": -0.21, "O21": -1.11}, "work_function_eV": {"clean": 4.46, "with_it": 3.96}, "d_band_centre_of_the_bonded_atoms_when_clean_eV": -0.18, "largest_move_of_a_slab_atom_Å": 0.23, "wavenumbers_cm-1": "67i 77 96 110 126 140 162 168 184 207 214 229 231 276 313 325 339 378 426 429 477 514 521 563 603 604 661 725 745 770 796 833 836 863 867 882 933 956 966 975 980 1007 1029 1098 1140 1173 1183 1240 1291 1300 1317 1364 1382 2707 2920 2922 2980 2982 2997 3057 3063 3072 3096", "structure_Å": "Mo1 0.00 0.00 0.77; C2 4.34 0.08 2.28; H3 5.22 -0.29 2.81; H4 4.05 1.09 2.60; C5 3.25 -0.88 2.08; H6 3.49 -1.91 2.39; C7 1.81 -0.48 2.29; H8 1.80 0.59 2.57; H9 1.32 -1.08 3.07; C10 -1.04 4.47 2.22; H11 -1.66 5.21 2.71; C12 -1.43 3.09 2.05; H13 -2.27 2.64 2.58; C14 -0.23 2.30 1.67; H15 -0.01 1.45 2.37; C16 0.87 3.31 1.52; H17 1.92 3.00 1.65; C18 0.41 4.59 2.08; H19 1.02 5.26 2.68; C20 -2.95 -1.05 0.27; O21 -2.44 -2.07 1.02; Mo(s) -0.56 -0.71 -1.53; Mo(s) 1.86 0.65 -1.42; Mo(s) -2.62 0.81 -0.66; Mo(s) -0.23 2.26 -0.60; Mo(s) -0.56 -2.70 0.02; Mo(s) 1.99 -1.37 0.17; Mo(s) 4.40 -0.17 0.12; Mo(s) -2.28 3.91 0.08; Mo(s) 0.08 5.25 0.04; Mo(s) 2.16 3.66 -0.72; Mo(s) -3.00 -2.09 -1.62; Mo(s) -4.98 -0.49 -0.66; Mo(s) -2.84 -4.21 0.05"}}, "notes": ["Whatever has over nine atoms other than H is in a wider cell than the rest. Each energy is taken against its own cell's clean slab."], "doubts": ["Some of these results are doubtful; see the notes after them."], "notes_on_the_results": {"doubts": ["Mo(CH2CHCH2)Cp(CO)* has a ring that lies on the slab, and holds its Mo by only one carbon, so it's well on the way to splitting."]}, "run_times": ["a search for a fragment's poses with the learned potential PET-MAD (120 atoms): 1,221 s on 16 vCPUs (AMD EPYC).", "a search for a step's saddles with the learned potential PET-MAD (120 atoms): 1,247 s on 16 vCPUs (AMD EPYC).", "rev-vdW-DF2 search for a saddle and its ends in our DFT code, with the learned potential PET-MAD choosing the steps, 2 runs (120 atoms): 335 to 7,037 s each on 16 vCPUs (AMD EPYC, Intel Xeon).", "rev-vdW-DF2 relaxation of a slab in our DFT code (99 atoms): 82 s on 16 vCPUs (AMD EPYC).", "rev-vdW-DF2 single point on a slab in our DFT code, with a search for lower electronic states, 3 runs (99 to 120 atoms): 57 to 1,706 s each on 16 vCPUs (AMD EPYC, Intel Xeon).", "r²SCAN+rVV10 single point on a slab in our DFT code, with a search for lower electronic states, 2 runs (99 to 120 atoms): 197 to 522 s each on 16 vCPUs (AMD EPYC, Intel Xeon).", "optB88-vdW single point on a slab in our DFT code, with a search for lower electronic states, 2 runs (99 to 120 atoms): 90 to 135 s each on 16 vCPUs (AMD EPYC, Intel Xeon).", "RPBE single point on a slab in our DFT code, with a search for lower electronic states, 2 runs (99 to 120 atoms): 51 to 212 s each on 16 vCPUs (AMD EPYC, Intel Xeon).", "searches for saddles and their ends with a learned potential, and not DFT (120 atoms): 44 s on one shared H100.", "rev-vdW-DF2 force constants of an adsorbate by finite differences in our DFT code, 4 runs (120 atoms): 989 to 3,649 s each on 16 vCPUs (AMD EPYC, Intel Xeon)."]}